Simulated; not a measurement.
{"formula": "Ra2YbAmO6", "space_group": "Fm-3m", "property": "refractive index and optical absorption", "method": {"name": "r²SCAN by independent particles, moved to HSE06's gap, without excitons, local fields, phonons or spin–orbit coupling", "program": "dft", "known_error": "We have no test on compounds of ytterbium, and in our tests on 54 other crystals with direct gaps over 1.2 eV, it missed the refractive index measured below the gap by 3% on average."}, "notes": ["Spin–orbit coupling, which is left out, splits a partly filled f shell, and may change the gap and this spectrum markedly.", "The onsets share the error of HSE06's gap. We have no test on such magnets, and in our tests on four magnetic dioxides of actinides HSE06 missed the measured gap by 0.3 eV on average.", "The remaining notes are on the crystal's structure and ground state.", "Nearly all the compounds of Am and Ra from which the hull is built are copies of like elements' compounds, so a missing competing phase is likelier than usual.", "r²SCAN binds trivalent Yb too weakly, by about 0.6 eV for each Yb atom beyond its usual error, and divalent YbCl₂ by 0.4, in our tests against measurement. It also puts Yb's filled 4f levels too high, which narrows the gap of a compound of divalent Yb or closes it.", "A partly filled 5f shell has several states in r²SCAN, and a calculation can end in one that is up to 0.1 eV per atom above the lowest, with another gap and another ranking of the magnetic orders. In our tests against measurement, r²SCAN bound trivalent americium too weakly, by about 0.8 eV for each Am atom, and tetravalent by 0.4. So it can make americium divalent where it really isn't.", "The ground state's moments on americium are the spins alone, without the orbital moments that spin–orbit coupling brings. In trivalent americium, the usual kind, the orbital moment cancels the spin, so americium may really have no moment.", "r²SCAN puts the filled 5f levels of americium too high and the empty ones too low, so the real gap may be much wider than r²SCAN's, as it was by 1.5 to 2 eV in our tests of three dioxides.", "r²SCAN can choose the wrong magnetic order, or give one to a crystal that really has none."], "caution": "Some of these results are doubtful; see the notes after them.", "values": {"refractive_index_at_long_wavelengths": 2.08, "electronic_permittivity": 4.32, "refractive_index_at_589_nm": 2.14, "abbe_number": 22, "onset_of_direct_absorption_at_1_per_μm_eV": 3.2, "onset_above_band_gap_eV": 0.14, "onset_of_direct_absorption_at_10_per_μm_eV": 4.28, "direct_absorption_at_589_nm_per_μm": 0, "efficiency_of_an_ideal_solar_cell_0.5_μm_thick_by_direct_absorption_percent": 2.7}, "structure": {"cell": {"a": 8.692}, "sites": [["Ra", "8c", 0.25, 0.25, 0.25], ["Yb", "4a", 0, 0, 0], ["Am", "4b", 0.5, 0.5, 0.5], ["O", "24e", 0.2544, 0, 0]], "relaxed_in": "r²SCAN", "starting_structure": "a guess, made by putting other elements into another crystal's structure, with its cell estimated from like compounds, by learned potentials and a fit to DFT's volumes"}, "ground_state": {"method": "r²SCAN", "program": "dft", "energy_above_hull_meV_per_atom": 0, "magnetic_order": "ferrimagnetic"}, "notes_on_the_results": {"notes": ["The shift to HSE06's gap, of 2.53 eV, is probably set by d or f levels. It would then be false for the other transitions, and this spectrum far from the real one.", "Every transition is moved up by 2.53 eV, which makes the least direct gap 3.08 eV, as in HSE06. That is also its band gap, to within 0.02 eV.", "The transition across r²SCAN's least direct gap is forbidden or nearly so: its Kane energy 2|p|²/m is under 0.01 eV. No transition at that point up to 3.0 eV higher has a mean Kane energy of 1 eV.", "Some polarisation reaches 1 per μm at 3.17 eV, and at 3.28 eV all of them do, a spread of 0.11 eV.", "Up to 10 eV, the mean ε₂, smoothed by 0.1 eV, has peaks of 0.60 at 3.4 eV, 3.1 at 5.2 eV and 4.5 at 7.3 eV.", "Sunlight (AM1.5G) offers 1.5 mA/cm² above the band gap of 3.07 eV, of which a film 500 nm thick on a mirror, with no reflection at its front, absorbs 1.1. With only the radiative loss of a perfect absorber with that gap, a film's efficiency would be 2.7%. That is as uncertain as the absorption near the edge.", "The shift exceeds the gap that it corrects, so the strength of the absorption near the edge is uncertain. Where that absorption is strong, the index is uncertain too, even at long wavelengths. In a magnet one shift for all transitions is crude, and those within an ion's own shell, which colour many such crystals, are missing. Its magnetic order, with its orbitals, has less symmetry than the given structure, and so adds to any difference between polarisations. Domains, or warmth, would average that part out. With Am, spin–orbit coupling could lower the edge by anything from almost nothing to about 1.2 eV, and no value from this spectrum is corrected for that. If p, d or f levels of Am form a band edge, spin–orbit coupling mixes them, which can brighten a weak or forbidden transition, though not one that parity forbids, and can shrink the spread between polarisations. r²SCAN misplaces the f levels of Yb and Am, so the transitions from or to them are unreliable.", "The order of its spins splits polarisations that the given structure makes alike, so the spread of the onsets is unsure, and the birefringence may owe something to that order.", "The remaining notes are on the crystal's structure and ground state.", "Against the structure on which the magnetic orders were first compared, the lowest one's relaxation strains the crystal by up to 1.4%.", "A further run with spin–orbit coupling ended with markedly other moments than the ground state's, which may or may not be the coupling's doing."]}, "run_times": {"this_property": ["HSE06 single point with band energies, 2 runs (20 atoms, 15 k-points, bands at 6 k-points, spin-polarised): 14 to 16 min each on 32 vCPUs (Intel Xeon).", "PBEsol+U single point, 6 runs (20 atoms, 15 k-points, spin-polarised): 99 s to 7.8 min each on 4 vCPUs (Intel Xeon), summing to 23 min.", "PBEsol+U search for the lowest filling of the orbitals (20 atoms, 15 k-points, spin-polarised, light settings): 5.3 min on 4 vCPUs (Intel Xeon).", "r²SCAN single point with independent-particle optics, 2 runs (20 atoms, 108 k-points, spin-polarised): 6.1 min (1 k-point for the optics, 81 empty bands) and 35 min (121 empty bands, k·p interpolation between the k-points) on 16 vCPUs (Intel Xeon).", "Together these used 29 vCPU-hours."]}}